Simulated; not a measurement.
{"formula": "ThNH", "space_group": "F-43m", "property": "refractive index and optical absorption", "method": {"name": "r²SCAN with spin–orbit coupling, by independent particles, with the shift that would give HSE06's gap without the coupling, and without excitons, local fields or phonons", "program": "dft", "known_error": "In our tests it missed 15 measured gaps of compounds of Tl, Pb or Bi by 0.4 eV on average, mostly too low, and eight refractive indices were 4% too high."}, "notes": ["Each transition is smeared by 0.1 eV, which limits how well an onset is placed.", "The onsets share the error of HSE06's gap. In our tests on 150 semiconductors to which it gave 1 to 4 eV, HSE06 missed the measured gap by 0.3 eV on average, and was up to about 1 eV too narrow in ionic ones.", "The remaining notes are on the crystal's structure and ground state.", "The gap in r²SCAN is typically 20 to 30% too narrow, by our tests.", "With spin–orbit coupling a gap in r²SCAN is usually too narrow, so it needn't be nearer the real one than the gap without."], "values": {"refractive_index_at_long_wavelengths": 2.54, "electronic_permittivity": 6.44, "refractive_index_at_589_nm": 2.67, "abbe_number": 16, "onset_of_direct_absorption_at_1_per_μm_eV": 3.78, "onset_above_band_gap_eV": 0.74, "onset_of_direct_absorption_at_10_per_μm_eV": 3.92, "direct_absorption_at_589_nm_per_μm": 0, "efficiency_of_an_ideal_solar_cell_0.5_μm_thick_by_direct_absorption_percent": 0.2}, "structure": {"cell": {"a": 5.597}, "sites": [["Th", "4a", 0, 0, 0], ["N", "4c", 0.25, 0.25, 0.25], ["H", "4d", 0.75, 0.75, 0.75]], "relaxed_in": "r²SCAN", "starting_structure": "a calculated one from the Open Quantum Materials Database"}, "ground_state": {"method": "r²SCAN", "program": "dft", "energy_above_hull_meV_per_atom": 0, "magnetic_order": "none"}, "notes_on_the_results": {"notes": ["Every transition is moved up by 0.77 eV, which without the coupling would make the least direct gap 4.25 eV, as in HSE06. The coupling narrows r²SCAN's least direct gap by 0.47 eV, to 3.01 eV, which the shift makes 3.78 eV. It narrows r²SCAN's band gap by 0.38 eV, and the same change turns the 3.42 eV in HSE06 into 3.04 eV.", "Up to 11 eV, the mean ε₂, smoothed by 0.1 eV, has peaks of 12 at 5.5 eV and 6.1 at 8.4 eV.", "Sunlight (AM1.5G) offers 1.7 mA/cm² above the band gap of 3.04 eV, of which a film 500 nm thick on a mirror, with no reflection at its front, absorbs 0.1 by direct transitions. With only the radiative loss of a perfect absorber with that gap, a film's efficiency would be 0.2%. With so indirect a gap a real film also absorbs with a phonon's help, as silicon does, and could be far more efficient.", "Without the coupling, by the same functional and shift, absorption would reach 1 per μm at 4.25 eV, which is 0.83 eV above its band gap of 3.42 eV; the index at 589 nm would be 2.66; the Abbe number would be 16.2; a film's efficiency would be 0.0%."]}, "run_times": {"this_property": ["r²SCAN single point (3 atoms, 6×6×6 k-mesh): 5 s on 4 vCPUs (Intel Xeon).", "HSE06 single point with band energies (3 atoms, 6×6×6 k-mesh, bands at 5 k-points): 8 s on 16 vCPUs (AMD EPYC).", "r²SCAN+SOC single point with band energies (3 atoms, 6×6×6 k-mesh, with a search for the band edges over many further k-points): 6 s on 4 vCPUs (Intel Xeon).", "r²SCAN+SOC single point with independent-particle optics (3 atoms, 7×7×7 k-mesh, 42×42×42 k-mesh for the optics, 64 bands): 45 s on 16 vCPUs (AMD EPYC).", "r²SCAN single point with independent-particle optics (3 atoms, 7×7×7 k-mesh, 42×42×42 k-mesh for the optics, 32 bands): 12 s on 16 vCPUs (AMD EPYC).", "r²SCAN single point with independent-particle optics (3 atoms, 7×7×7 k-mesh, 32 bands, k·p interpolation between the k-points): 11 s on 4 vCPUs (Intel Xeon).", "Together these used 19 vCPU-minutes."]}}